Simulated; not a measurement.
{"formula": "Mg3InGaO6", "space_group": "R3m", "property": "large polarons", "method": {"name": "r²SCAN, by Fröhlich's model and Feynman's solution of it, from the band masses, the Born charges and the vibrations at Γ", "program": "dft", "known_error": "In our tests on six simple semiconductors and halides, the electrons' coupling lay within 20% of the value that follows from measurements in five (listed by Devreese, arXiv:cond-mat/0004497) and was half of it in CuCl (whose measured phonon we took from memory), and holes, edges of d or f bands and compounds of Pb, Bi or Po weren't tested."}, "notes": ["Spin–orbit coupling is left out. Where an edge is made of the levels of In, other than s levels, it can change that carrier's mass severalfold, and the other values change with the mass.", "Masses are in electron masses, at the polar phonons' energy from each band edge, and α is the Fröhlich coupling. The model leaves out short-range forces, which can trap a carrier whatever its α.", "Here k is in the reciprocal vectors of the cell that is given.", "The remaining notes are on the crystal's structure and ground state.", "The gap in r²SCAN is typically 20 to 30% too narrow, by our tests."], "caution": "Some of these results are doubtful; see the notes after them.", "structure": {"cell": {"a": 3.319, "c": 40.596}, "sites": [["Mg", "3a", 0, 0, 0], ["Mg", "3a", 0, 0, 0.1208], ["Mg", "3a", 0, 0, 0.5169], ["In", "3a", 0, 0, 0.2584], ["Ga", "3a", 0, 0, 0.3941], ["O", "3a", 0, 0, 0.0612], ["O", "3a", 0, 0, 0.1692], ["O", "3a", 0, 0, 0.3467], ["O", "3a", 0, 0, 0.4418], ["O", "3a", 0, 0, 0.5654], ["O", "3a", 0, 0, 0.9519]], "relaxed_in": "r²SCAN", "starting_structure": "a calculated one, made by putting other elements into a structure from the Materials Project or the Crystallography Open Database and relaxing it with the learned potential PET-OMat"}, "values": {"electron_frohlich_coupling": 1.49, "electron_polaron_binding_meV": 106, "electron_polaron_mass_m_e": 0.43, "hole_frohlich_coupling": 5.99, "hole_polaron_binding_meV": null, "hole_polaron_mass_m_e": null, "mean_longitudinal_polar_phonon_meV": 70}, "ground_state": {"method": "r²SCAN", "program": "dft", "energy_above_hull_meV_per_atom": 52, "magnetic_order": "none"}, "notes_on_the_results": {"notes": ["ε∞ is 3.33 and ε₀ is 8.44, and 1/ε∞ − 1/ε₀, as a mean over directions, is 0.182. The longitudinal polar modes that screen most lie between 46 and 86 meV.", "Electrons, at Γ: the conductivity mass is 0.32, and α uses ⟨√m⟩² = 0.32. Summed over the polar modes, α is 1.49, and with a mean phonon of 70 meV the length √(ħ/2mω) is 13.0 Å. The polaron is bound by 106 meV, and its mass is 0.43.", "Holes, at the zone-boundary point k = (0, 0.5, 1): the conductivity mass is 2.2, and α uses ⟨√m⟩² = 5.0. Summed over the polar modes, α is 5.99, and with a mean phonon of 69 meV the length √(ħ/2mω) is 3.3 Å. The polaron is bound by 463 meV, and its mass is 240. With the band's anisotropy, the coupling is taken to add to the polaron's mass as α = 9.96 would in a round band. By direction and band, the masses run from about 0.80 to 97 or more, so one mass stands for them only roughly. The polaron's binding and mass count as no value, since so strongly coupled a carrier may well trap itself and hop, which a large polaron's model doesn't describe."]}, "run_times": {"this_property": ["r²SCAN DFPT Γ-point phonons, permittivity and Born charges with their ground state (11 atoms, 128 k-points, further k-points of its own for the field's response): 50 s on 4 vCPUs (AMD EPYC 9R45).", "r²SCAN single point with band energies, 2 runs (11 atoms, 100 k-points): 17 s (bands at 56 k-points) and 33 s (bands at 98 k-points) on 4 vCPUs (Intel Xeon Platinum 8259CL).", "Together these used 6.7 vCPU-minutes."]}}